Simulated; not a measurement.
{"formula": "SrO2", "space_group": "Pnma", "property": "surface energy and band edges", "of": {"face": "(1 0 0)", "termination": "SrO2, with SrO2 at 2.11 Å beneath it as cut"}, "method": {"name": "r²SCAN on a slab, with HSE06 for the band edges that are marked so", "program": "dft", "known_error": "In our tests on ten faces, ionisation energies were on average 0.4 eV off in HSE06 and 0.8 in r²SCAN, and up to 1.1 and 1.7 too low (MgO), and seven faces' affinities 0.3 and 0.4 eV off on average, and up to 0.9 and 1.2; the surface energy is untested."}, "notes": ["The cut breaks 18.6 Sr–O (2.54 to 2.60 Å) bonds per nm², for the two new faces together.", "The slab is bare and stoichiometric. A learned potential (PET-OMat) chose its cut and starting positions, from which r²SCAN relaxed it, with its middle held. A reconstruction may have been missed.", "The remaining notes are on the crystal's structure and ground state.", "The crystal's structure is within 0.1 Å of space group Immm.", "The gap in r²SCAN is typically 20 to 30% too narrow, by our tests."], "caution": "Some of these results are doubtful; see the notes after them.", "structure": {"cell": {"a": 8.462, "b": 4.896, "c": 4.402}, "sites": [["Sr", "4c", 0.125, 0.25, 0.2427], ["O", "4c", 0.3705, 0.25, 0.574], ["O", "4c", 0.3798, 0.25, 0.9135]], "relaxed_in": "r²SCAN", "starting_structure": "a calculated one from the Materials Project", "slab": {"atoms": 36, "thickness_A": 25.4, "surface_cell": {"a": 4.4, "b": 4.9, "gamma": 90.0}}}, "values": {"surface_energy_J_per_m2": 0.66, "ionisation_energy_eV": 3.93, "electron_affinity_eV": 1.19, "ionisation_energy_hse06_eV": 4.79, "electron_affinity_hse06_eV": 0.54, "gap_at_face_eV": 2.74, "tensile_surface_stress_averaged_over_directions_N_per_m": 0.4, "outer_atoms_move_out_from_slab_middle_A": {"O": {"least": -0.93, "greatest": 0.15}, "Sr": -0.32}}, "ground_state": {"method": "r²SCAN", "program": "dft", "energy_above_hull_meV_per_atom": 23, "magnetic_order": "none"}, "notes_on_the_results": {"notes": ["Relaxing moves O atoms by up to 1.3 Å, so the values are of a face that has rearranged, and may no longer end as it was cut.", "The remaining notes are on the crystal's structure and ground state.", "The crystal's relaxation moved far from the starting structure.", "The crystal lies 23 meV per atom above another structure of this formula, one from OQMD in space group C2/c.", "Another structure of this formula, a measured one (COD 1010114) in space group I4/mmm, lies 13 meV per atom below the crystal."]}, "run_times": {"this_property": ["The learned potential PET-OMat, first guess at the structure, which DFT may not use (12 atoms): 11 s on 4 vCPUs (AMD EPYC).", "The learned potential PET-OMat, screening and relaxations of candidate slabs, 3 runs (at most 128 atoms): from 51 s (1 face) to 6.4 min (14 faces) on 16 vCPUs (AMD EPYC), summing to 8.3 min.", "r²SCAN relaxation in a fixed cell, 6 runs (cell with vacuum): from 16 s (36 atoms, 8 k-points, 5 steps) to 53 s (48 atoms, 8 k-points, 9 steps) on 16 vCPUs (AMD EPYC), summing to 2.9 min.", "r²SCAN single point, 4 runs (cell with vacuum): from 14 s (36 atoms, 15 k-points) to 28 s (72 atoms, 10 k-points) on 16 vCPUs, summing to 79 s.", "r²SCAN single point, 8 runs: from 5 s (12 atoms, 75 k-points) to 46 s (36 atoms, 25 k-points, cell with vacuum) on 4 vCPUs (AMD EPYC), summing to 2.2 min.", "r²SCAN single point with band energies, 3 runs (cell with vacuum): from 45 s (60 atoms, 15 k-points, bands at 26 k-points) to 55 s (36 atoms, 25 k-points, bands at 33 k-points) on 16 vCPUs (AMD EPYC), summing to 2.5 min.", "r²SCAN single point with band energies (12 atoms, 75 k-points, bands at 1 k-point): 6 s on 4 vCPUs (AMD EPYC).", "HSE06 single point with band energies (12 atoms, 75 k-points, bands at 3 k-points): 22 s on 16 vCPUs (AMD EPYC).", "HSE06 single point, 3 runs (cell with vacuum): from 76 s (24 atoms, 9 k-points) to 4.6 min (48 atoms, 3 k-points) on 16 vCPUs (AMD EPYC), summing to 9.5 min.", "Together these used 6.8 vCPU-hours.", "These runs were for 3 cuts of its faces together."]}}